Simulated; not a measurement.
{"formula": "YBiO3", "space_group": "Pnma", "property": "infrared spectrum", "method": {"name": "r²SCAN, from the harmonic vibrations at Γ and the Born charges", "program": "dft", "known_error": "In our tests of r²SCAN on 200 measured infrared and Raman lines of 41 crystals, half of the frequencies were within 1.6% and nine in ten within 7%, soft ones worst, but no intensity was compared with a measurement."}, "notes": ["By symmetry, the optical modes are 7Ag + 5B1g + 7B2g + 5B3g, seen in Raman spectra alone; 9B1u + 7B2u + 9B3u, seen in infrared spectra alone; and 8Au, seen in neither.", "Only a few kinds of bond are examined in naming a mode's motion, so it may also stretch others.", "The lines are at their harmonic, transverse frequencies. Stability away from Γ wasn't calculated. Intensities are areas, averaged over directions and for a mole of the formula as it's written. A relative one has the largest as 100, and is null where symmetry forbids the line. Brackets give the direction of the field that is absorbed. Only the main shares of the kinetic energy are given.", "The values leave out spin–orbit coupling.", "The remaining notes are on the crystal's structure and ground state.", "With spin–orbit coupling a gap in r²SCAN is usually too narrow, so it needn't be nearer the real one than the gap without."], "structure": {"cell": {"a": 6.233, "b": 8.395, "c": 5.755}, "sites": [["Y", "4a", 0, 0, 0], ["Bi", "4c", 0.0302, 0.25, 0.4875], ["O", "4c", 0.4486, 0.25, 0.6484], ["O", "8d", 0.1798, 0.567, 0.6638]], "relaxed_in": "r²SCAN", "starting_structure": "a calculated one from the Alexandria database"}, "values": {"infrared_active_lines": 25, "strongest_line_cm-1": 328, "its_intensity_km_per_mol": 1048, "total_intensity_km_per_mol": 5064, "highest_polar_longitudinal_frequency_cm-1": 610, "lines": [{"frequency_cm-1": 64, "symmetry": "B1u (∥ c)", "relative_intensity": 0, "raman_active": false, "kinetic_energy": "Bi 81%, Y 16%"}, {"frequency_cm-1": 71, "symmetry": "B3u (∥ a)", "relative_intensity": 0, "raman_active": false, "kinetic_energy": "Bi 73%, Y 21%"}, {"frequency_cm-1": 74, "symmetry": "Au", "relative_intensity": null, "raman_active": false, "kinetic_energy": "Bi 86%"}, {"frequency_cm-1": 79, "symmetry": "B3g", "relative_intensity": null, "raman_active": true, "kinetic_energy": "Bi 86%"}, {"frequency_cm-1": 85, "symmetry": "B2u (∥ b)", "relative_intensity": 19, "raman_active": false, "kinetic_energy": "O 49%, Y 35%, Bi 16%"}, {"frequency_cm-1": 90, "symmetry": "Ag", "relative_intensity": null, "raman_active": true, "kinetic_energy": "Bi 97%"}, {"frequency_cm-1": 94, "symmetry": "B1g", "relative_intensity": null, "raman_active": true, "kinetic_energy": "Bi 86%"}, {"frequency_cm-1": 99, "symmetry": "B2g", "relative_intensity": null, "raman_active": true, "kinetic_energy": "Bi 96%"}, {"frequency_cm-1": 108, "symmetry": "B2g", "relative_intensity": null, "raman_active": true, "kinetic_energy": "Bi 96%"}, {"frequency_cm-1": 113, "symmetry": "Au", "relative_intensity": null, "raman_active": false, "kinetic_energy": "Y 47%, O 47%"}, {"frequency_cm-1": 118, "symmetry": "Ag", "relative_intensity": null, "raman_active": true, "kinetic_energy": "Bi 93%"}, {"frequency_cm-1": 134, "symmetry": "B2u (∥ b)", "relative_intensity": 8, "raman_active": false, "kinetic_energy": "Y 76%"}, {"frequency_cm-1": 134, "symmetry": "Au", "relative_intensity": null, "raman_active": false, "kinetic_energy": "Y 85%"}, {"frequency_cm-1": 141, "symmetry": "B3u (∥ a)", "relative_intensity": 5, "raman_active": false, "kinetic_energy": "Y 49%, Bi 31%, O 20%"}, {"frequency_cm-1": 154, "symmetry": "B1u (∥ c)", "relative_intensity": 4, "raman_active": false, "kinetic_energy": "Y 48%, O 28%, Bi 24%"}, {"frequency_cm-1": 164, "symmetry": "Au", "relative_intensity": null, "raman_active": false, "kinetic_energy": "Y 51%, O 49%"}, {"frequency_cm-1": 178, "symmetry": "B3u (∥ a)", "relative_intensity": 33, "raman_active": false, "kinetic_energy": "Y 57%, O 39%"}, {"frequency_cm-1": 180, "symmetry": "B2u (∥ b)", "relative_intensity": 31, "raman_active": false, "kinetic_energy": "Y 53%, O 41%"}, {"frequency_cm-1": 195, "symmetry": "B1u (∥ c)", "relative_intensity": 34, "raman_active": false, "kinetic_energy": "O 50%, Y 46%"}, {"frequency_cm-1": 206, "symmetry": "B3u (∥ a)", "relative_intensity": 9, "raman_active": false, "kinetic_energy": "O 79%, Y 16%"}, {"frequency_cm-1": 211, "symmetry": "Au", "relative_intensity": null, "raman_active": false, "kinetic_energy": "Y 97%"}, {"frequency_cm-1": 211, "symmetry": "B2u (∥ b)", "relative_intensity": 0, "raman_active": false, "kinetic_energy": "Y 96%"}, {"frequency_cm-1": 215, "symmetry": "B1u (∥ c)", "relative_intensity": 12, "raman_active": false, "kinetic_energy": "O 52%, Y 42%"}, {"frequency_cm-1": 216, "symmetry": "B1u (∥ c)", "relative_intensity": 2, "raman_active": false, "kinetic_energy": "Y 77%"}, {"frequency_cm-1": 216, "symmetry": "B1g", "relative_intensity": null, "raman_active": true, "kinetic_energy": "O 91%"}, {"frequency_cm-1": 222, "symmetry": "Ag", "relative_intensity": null, "raman_active": true, "kinetic_energy": "O 99%"}, {"frequency_cm-1": 231, "symmetry": "B3u (∥ a)", "relative_intensity": 21, "raman_active": false, "kinetic_energy": "Y 71%, O 20%"}, {"frequency_cm-1": 235, "symmetry": "B3g", "relative_intensity": null, "raman_active": true, "kinetic_energy": "O 89%"}, {"frequency_cm-1": 260, "symmetry": "B1u (∥ c)", "relative_intensity": 0, "raman_active": false, "kinetic_energy": "O 53%, Y 39%"}, {"frequency_cm-1": 265, "symmetry": "B3u (∥ a)", "relative_intensity": 13, "raman_active": false, "kinetic_energy": "Y 48%, O 42%"}, {"frequency_cm-1": 265, "symmetry": "B2g", "relative_intensity": null, "raman_active": true, "kinetic_energy": "O 99%"}, {"frequency_cm-1": 270, "symmetry": "Ag", "relative_intensity": null, "raman_active": true, "kinetic_energy": "O 97%"}, {"frequency_cm-1": 290, "symmetry": "B2g", "relative_intensity": null, "raman_active": true, "kinetic_energy": "O 98%"}, {"frequency_cm-1": 304, "symmetry": "Au", "relative_intensity": null, "raman_active": false, "kinetic_energy": "O 92%", "motion": "stretches Y–O"}, {"frequency_cm-1": 328, "symmetry": "B1u (∥ c)", "relative_intensity": 100, "raman_active": false, "kinetic_energy": "O 91%", "motion": "stretches Y–O"}, {"frequency_cm-1": 349, "symmetry": "B2u (∥ b)", "relative_intensity": 50, "raman_active": false, "kinetic_energy": "O 93%", "motion": "stretches Y–O"}, {"frequency_cm-1": 366, "symmetry": "Au", "relative_intensity": null, "raman_active": false, "kinetic_energy": "O 92%", "motion": "stretches Y–O"}, {"frequency_cm-1": 367, "symmetry": "B1g", "relative_intensity": null, "raman_active": true, "kinetic_energy": "O 98%", "motion": "stretches Y–O"}, {"frequency_cm-1": 368, "symmetry": "B2u (∥ b)", "relative_intensity": 48, "raman_active": false, "kinetic_energy": "O 92%", "motion": "stretches Y–O"}, {"frequency_cm-1": 377, "symmetry": "B3u (∥ a)", "relative_intensity": 39, "raman_active": false, "kinetic_energy": "O 93%", "motion": "stretches Y–O"}, {"frequency_cm-1": 383, "symmetry": "Ag", "relative_intensity": null, "raman_active": true, "kinetic_energy": "O 100%", "motion": "stretches Y–O"}, {"frequency_cm-1": 388, "symmetry": "B2g", "relative_intensity": null, "raman_active": true, "kinetic_energy": "O 97%", "motion": "stretches Bi–O"}, {"frequency_cm-1": 401, "symmetry": "B1u (∥ c)", "relative_intensity": 14, "raman_active": false, "kinetic_energy": "O 97%", "motion": "stretches Y–O and Bi–O"}, {"frequency_cm-1": 401, "symmetry": "B3g", "relative_intensity": null, "raman_active": true, "kinetic_energy": "O 99%", "motion": "stretches Y–O and Bi–O"}, {"frequency_cm-1": 406, "symmetry": "B3u (∥ a)", "relative_intensity": 2, "raman_active": false, "kinetic_energy": "O 95%", "motion": "stretches Bi–O"}, {"frequency_cm-1": 407, "symmetry": "B2u (∥ b)", "relative_intensity": 2, "raman_active": false, "kinetic_energy": "O 98%", "motion": "stretches Y–O"}, {"frequency_cm-1": 418, "symmetry": "Au", "relative_intensity": null, "raman_active": false, "kinetic_energy": "O 97%", "motion": "stretches Y–O"}, {"frequency_cm-1": 418, "symmetry": "B1g", "relative_intensity": null, "raman_active": true, "kinetic_energy": "O 100%", "motion": "stretches Y–O"}, {"frequency_cm-1": 427, "symmetry": "Ag", "relative_intensity": null, "raman_active": true, "kinetic_energy": "O 97%", "motion": "stretches Bi–O"}, {"frequency_cm-1": 428, "symmetry": "B3g", "relative_intensity": null, "raman_active": true, "kinetic_energy": "O 99%", "motion": "stretches Y–O"}, {"frequency_cm-1": 470, "symmetry": "Ag", "relative_intensity": null, "raman_active": true, "kinetic_energy": "O 98%", "motion": "stretches Bi–O and Y–O"}, {"frequency_cm-1": 505, "symmetry": "B3u (∥ a)", "relative_intensity": 32, "raman_active": false, "kinetic_energy": "O 92%", "motion": "stretches Bi–O"}, {"frequency_cm-1": 511, "symmetry": "B2g", "relative_intensity": null, "raman_active": true, "kinetic_energy": "O 98%", "motion": "stretches Bi–O"}, {"frequency_cm-1": 526, "symmetry": "B1u (∥ c)", "relative_intensity": 5, "raman_active": false, "kinetic_energy": "O 97%", "motion": "stretches Bi–O"}, {"frequency_cm-1": 542, "symmetry": "B2g", "relative_intensity": null, "raman_active": true, "kinetic_energy": "O 100%", "motion": "stretches Y–O"}, {"frequency_cm-1": 548, "symmetry": "B3g", "relative_intensity": null, "raman_active": true, "kinetic_energy": "O 100%", "motion": "stretches Y–O"}, {"frequency_cm-1": 552, "symmetry": "B1g", "relative_intensity": null, "raman_active": true, "kinetic_energy": "O 97%", "motion": "stretches Y–O"}]}, "ground_state": {"method": "r²SCAN", "program": "dft", "energy_above_hull_meV_per_atom": 53, "magnetic_order": "none"}, "notes_on_the_results": {"notes": ["The Born charges, as means over directions and each element's atoms, are 4.07 for Y, 4.08 for Bi and −2.72 for O. A line's dipole needn't follow from the mean Born charges, since their principal values run from −3.70 to −1.78 for O.", "The remaining notes are on the crystal's structure and ground state.", "Without spin–orbit coupling, a wide gap in r²SCAN of an oxide of Bi is typically within about 10% of the measured edge of absorption."]}, "run_times": {"this_property": ["r²SCAN DFPT Γ-point phonons, permittivity and Born charges with their ground state (20 atoms, 36 k-points, further k-points of its own for the field's response): 62 s on 16 vCPUs (AMD EPYC)."]}}